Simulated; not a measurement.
{"formula": "Bi2(SO4)(TeO3)2", "space_group": "C2/c", "property": "relaxed structure and formation energy", "method": {"name": "r²SCAN", "program": "dft", "known_error": "On oxides and halides in our tests, it missed measured formation enthalpies by 0.07 eV per atom and volumes by 1% on average. Its competing phases and elements may have used one too. Put on one zero, their energies agreed within 0.13 meV per atom in nine of ten, but about one magnetic run in fifty ended in another state."}, "notes": ["A learned potential took the relaxation's first steps, and DFT finished it. No distortion of lower symmetry was looked for, except any that an order of spins or orbitals brings, so the crystal may be unstable against one.", "The values with spin–orbit coupling rest on a further run, with no atom moved. All the others leave it out. In our tests on four compounds of Pb, formation energies lay 0.12 eV per atom below measured enthalpies on average without the coupling, and 0.03 below with it.", "The hull is built from a list of measured and predicted phases of these elements, in the same method. Most of those were relaxed by a learned potential and then loosely by DFT, which in a few left the potential's cell as it was.", "Without spin–orbit coupling, which lowers free atoms of Tl, Pb, Bi and Po, the cohesive energy is too high.", "A label such as O1 counts that element's sites, in the structure's order.", "Our list of phases has no other structure of this formula, so none was compared.", "With spin–orbit coupling a gap in r²SCAN is usually too narrow, so it needn't be nearer the real one than the gap without."], "values": {"formation_energy_eV_per_atom": -1.338, "energy_above_hull_meV_per_atom": 0, "cohesive_energy_eV_per_atom": 4.04, "band_gap_eV": 4.05, "gap_is_direct": false, "least_direct_gap_eV": 4.15, "density_g_per_cm3": 6.41, "volume_Å3_per_atom": 14.93, "magnetic_order": "none", "formation_energy_with_spin_orbit_eV_per_atom": -1.263, "band_gap_with_spin_orbit_eV": 3.67, "least_direct_gap_with_spin_orbit_eV": 3.73, "dimensions_of_bonding": 3, "is_polar": false, "nearest_neighbours_Å": {"S–O": 1.48, "Te–O": 1.87, "Bi–O": 2.22}, "neighbours": {"Bi": "7 O (3 at 2.22 to 2.23 and 4 at 2.57 to 2.88 Å) [1 more O at 3.15 Å]", "Te": "3 O (1 at 1.87, 1 at 1.89 and 1 at 1.91 Å) [TeO₃ trigonal pyramid]", "S": "4 O (2 at 1.48 and 2 at 1.49 Å)", "O1": "1 S at 1.49 Å and 1 Bi at 2.66 Å (S–O–Bi 106°)", "O2": "1 S at 1.48 Å and 2 Bi at 2.57 and 2.88 Å", "O3 and O4": "1 Te at 1.87 to 1.89 Å and 1 Bi at 2.22 to 2.23 Å (Te–O–Bi 123 to 136°)", "O5": "1 Te at 1.91 Å and 2 Bi at 2.22 and 2.59 Å"}, "lowest_mixture_of_other_formulas": [{"formula": "Bi2O2(SO4)", "space_group": "C2/c", "share_of_atoms": 0.6, "formation_energy_eV_per_atom": -1.479, "structure_is_from": "OQMD"}, {"formula": "TeO2", "space_group": "P4_32_12", "share_of_atoms": 0.4, "formation_energy_eV_per_atom": -1.056, "structure_is_from": "the Materials Project"}], "energy_above_that_mixture_meV_per_atom": -28}, "structure": {"cell": {"a": 15.829, "b": 7.563, "c": 8.117, "beta": 112.79}, "sites": [["Bi", "8f", 0.1814, 0.1479, 0.1436], ["Te", "8f", 0.1139, 0.4263, 0.4647], ["S", "4e", 0, 0.8979, 0.25], ["O", "8f", 0.0128, 0.214, 0.9083], ["O", "8f", 0.0833, 0.0093, 0.2988], ["O", "8f", 0.1244, 0.3703, 0.2461], ["O", "8f", 0.1957, 0.2665, 0.6218], ["O", "8f", 0.2013, 0.3879, 0.0056]], "relaxed_in": "r²SCAN", "before_relaxation": {"source": "a calculated one from the Materials Cloud three-dimensional crystals database, as copied in the data set Massive Atomic Diversity", "space_group": "C2/c", "cell": {"a": 15.669, "b": 7.445, "c": 7.995, "beta": 111.48}, "sites": [["Bi", "8f", 0.1849, 0.1424, 0.1472], ["Te", "8f", 0.1095, 0.4291, 0.4735], ["S", "4e", 0, 0.8889, 0.25], ["O", "8f", 0.0089, 0.2264, 0.9089], ["O", "8f", 0.0841, 0.0026, 0.3052], ["O", "8f", 0.1186, 0.3771, 0.2362], ["O", "8f", 0.1953, 0.2551, 0.6247], ["O", "8f", 0.2051, 0.3869, 0.0078]]}}, "notes_on_the_results": {"notes": ["Through its 7 O, Bi shares edges with 1 Bi and 1 S, and corners with 2 Bi, 4 Te and 1 S. Through its 3 O, Te shares corners with 4 Bi. Through its 4 O, S shares edges with 2 Bi, and corners with 2 Bi.", "The formation energy is relative to rhombohedral Bi, trigonal Te, orthorhombic S₈ and O₂ molecules.", "The relaxed crystal is itself among the listed phases, one from OQMD.", "No moments survive from a start with parallel spins.", "The band gap is indirect, from Γ to a point near k = (1, 0.33, 0). The least direct gap lies at a point near k = (1, 0.34, 0). Here k is in the reciprocal axes of the conventional cell.", "Without spin–orbit coupling, a wide gap in r²SCAN of an oxide of Bi is typically within about 10% of the measured edge of absorption."]}, "run_times": {"relaxation_and_ground_state": ["The learned potential PET-MAD, first guess at the structure, which DFT may not use (30 atoms): 19 s on 4 vCPUs (AMD EPYC).", "r²SCAN single point, 2 runs (30 atoms): 12 s (3×3×3 k-mesh, spin-polarised) and 15 s (96 k-points) on 16 vCPUs (AMD EPYC).", "r²SCAN single point (30 atoms, 16 k-points): 12 s on 4 vCPUs (AMD EPYC).", "r²SCAN relaxation (30 atoms, 3×3×3 k-mesh, 9 steps): 17 s on 16 vCPUs (AMD EPYC).", "r²SCAN single point with band energies, 2 runs (30 atoms, 3×3×3 k-mesh): 13 s (bands at 28 k-points) and 18 s (bands at 65 k-points) on 16 vCPUs (AMD EPYC).", "r²SCAN+SOC single point with band energies, 2 runs (30 atoms, 16 k-points): 25 s (bands at 11 k-points) and 30 s (with a search for the band edges over many further k-points) on 16 vCPUs (AMD EPYC).", "Together these used 37 vCPU-minutes."]}}